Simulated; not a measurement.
{"formula": "In4Sb3As", "space_group": "P-43m", "property": "electron–phonon coupling and superconductivity", "method": {"name": "An attempt at harmonic phonons and their coupling to the electrons by linear response in PBEsol, with spin–orbit coupling, and then at the isotropic Eliashberg equations, with an assumed μ* of 0.13, the conventional value (arXiv:cond-mat/9604124), which we take at the phonons' root mean square energy", "program": "dft"}, "notes": ["The second relaxation and the linear response have no dispersion forces.", "The second relaxation has no spin–orbit coupling.", "It's in PBEsol since the DFT code's linear response in r²SCAN doesn't take spin–orbit coupling."], "caution": "Some of these results are doubtful; see the notes after them.", "values": {"electron_phonon_coupling_lambda": null, "superconducting_temperature_K": null}, "structure": {"cell": {"a": 6.413}, "sites": [["In", "4e", 0.2413, 0.2413, 0.2413], ["Sb", "3c", 0, 0.5, 0.5], ["As", "1a", 0, 0, 0]], "relaxed_in": "r²SCAN+rVV10", "starting_structure": "an ordered model of a disordered alloy, made by putting other elements into a structure from the Materials Project or the Crystallography Open Database and relaxing it with the learned potential PET-OMat"}, "ground_state": {"method": "r²SCAN+rVV10", "program": "dft", "energy_above_hull_meV_per_atom": 15, "magnetic_order": "none"}, "notes_on_the_results": {"notes": ["No value is given. It is a semimetal or a poor metal, with a plasma energy of 0.5 eV in PBEsol, whose few carriers depend too much on the functional and the mesh.", "The run's numbers follow all the same. They may be far off.", "The DFT code relaxed the crystal again in PBEsol, where its volume is the same. Linear response gave its harmonic phonons and their coupling to the electrons, with spin–orbit coupling, on a mesh that stands for a supercell 11 Å wide. The electrons' smearing of 0.4 eV, with which the phonons were calculated, can hide a weak charge-density wave.", "Coupling: λ = 0.02, with 0.02 states per eV per atom at PBEsol's Fermi level. The phonons that couple have a logarithmic mean of 8.1 meV and a root mean square of 15.6 meV, so λ⟨ω²⟩ = 4 meV². That product goes inversely as the mass of the atoms that move, so it weighs light atoms most, and compares the strength of scattering only between crystals of like masses. The highest phonon is 24.7 meV.", "Phonons under 15.4 meV give half of λ. By wavevector, the 2% of the zone that couples most strongly gives half. The three lowest of the 24 branches give 34%. By the atoms that move, In gives 0.01, Sb gives 0.01 and As gives 0.00.", "Transition: the isotropic Eliashberg equations give none down to 0.1 K with an assumed repulsion of μ* = 0.13, or even 0.10.", "The coupling makes the electrons 1 + λ = 1.02 times as heavy, and with that their heat capacity over the temperature is γ = 0.47 mJ/(mol K²) per formula unit. The bands alone give a plasma energy of E = 0.5 eV and a Fermi speed of v = 0.35 × 10⁶ m/s, in the mean over directions. With no isotropic transition, no gap, penetration depth or coherence length is given.", "With an eighth of the points on the mesh for the Fermi surface, λ comes out 36% lower. The density of states on the mesh for the Fermi surface is 16% above the converged one, so λ is probably about as much too high. The phonons' own mesh wasn't refined. The phonons were calculated directly at only some of the wavevectors that would double the primitive cell, so an instability there could be missed. They are only interpolated at q = (0.5, 0, 0) and q = (0.5, 0.5, 0.5) in the reciprocal axes of the cell that is given. Correcting the interpolated phonons on a finer mesh of k-points moves λ by 50%, so it is rougher than usual.", "The remaining notes are on the crystal's structure and ground state.", "The ground state's bands, in r²SCAN+rVV10, touch or overlap only slightly, and that functional can close a real gap."], "on_the_method": {"known_error": "In our tests on 11 heavy superconductors it gave 0.4 to 3.4 times the measured transition temperatures, and typically 0.8 times. Those runs had passed the checks that this one failed."}}, "run_times": {"this_property": ["PBEsol single point, 2 runs (8 atoms): 11 s (32 k-points) and 11 s (500 k-points) on 4 vCPUs.", "PBEsol relaxation (8 atoms, 128 k-points, 2 steps): 8 s on 4 vCPUs (AMD EPYC).", "PBEsol+SOC DFPT electron–phonon coupling with its ground state, Boltzmann resistivity and Eliashberg equations (8 atoms, 108 k-points, 4-point q-mesh, 2,048-point fine k- and q-mesh): 33 min on 60 vCPUs (Intel Xeon).", "Together these used 33 vCPU-hours."]}}